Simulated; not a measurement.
{"formula": "C10H14N2O3", "space_group": "P-1", "property": "refractive index and optical absorption", "method": {"name": "r²SCAN+rVV10 by independent particles, moved to HSE06's gap, without excitons, local fields, phonons or spin–orbit coupling", "program": "dft", "known_error": "In our tests on three crystals of molecules or rare-gas atoms the refractive index was 6 to 9% too high, partly because their relaxed cells are denser than the measured ones."}, "notes": ["Local fields, which are strong in a molecule or a molecular ion, would lower the index most along its bonds, and can halve the birefringence, though they hardly changed a carbonate's.", "The onsets rest on HSE06's gap, which is too narrow in such crystals, and leave out excitons, which lower a real edge and so take back much of that error, or reverse it. In our two tests, that gap lay 0.3 and 0.4 eV above the measured edge of absorption.", "Coordinates of k are in the reciprocal axes of the conventional cell.", "The remaining notes are on the crystal's structure and ground state.", "In a crystal of molecules, the gap in r²SCAN+rVV10 was typically 35 to 45% narrower than by G₀W₀ in our tests."], "values": {"refractive_index_at_long_wavelengths": 1.83, "electronic_permittivity": 3.41, "refractive_index_at_589_nm": 1.96, "refractive_index_at_589_nm_by_polarisation": {"at 51° from b": 1.54, "at 31° from c": 1.85, "at 40° from b": 2.51}, "birefringence_at_long_wavelengths": 0.636, "birefringence_at_589_nm": 0.965, "abbe_number": 5.4, "onset_of_direct_absorption_at_1_per_μm_eV": 2.92, "onset_above_band_gap_eV": 0.03, "onset_of_direct_absorption_at_10_per_μm_eV": 3.03, "direct_absorption_at_589_nm_per_μm": 0, "efficiency_of_an_ideal_solar_cell_0.5_μm_thick_by_direct_absorption_percent": 5.2}, "structure": {"cell": {"a": 5.443, "b": 9.537, "c": 9.942, "alpha": 71.8, "beta": 85.56, "gamma": 82.93}, "sites": [["C", "2i", 0.0264, 0.0309, 0.2846], ["C", "2i", 0.0734, 0.7843, 0.9912], ["C", "2i", 0.1165, 0.2472, 0.0845], ["C", "2i", 0.1257, 0.6881, 0.139], ["C", "2i", 0.1589, 0.9957, 0.7921], ["C", "2i", 0.1615, 0.1486, 0.2235], ["C", "2i", 0.2059, 0.9041, 0.9297], ["C", "2i", 0.215, 0.6561, 0.5742], ["C", "2i", 0.3395, 0.6101, 0.7155], ["C", "2i", 0.4309, 0.4969, 0.287], ["H", "2i", 0.0347, 0.3687, 0.8105], ["H", "2i", 0.0627, 0.9567, 0.39], ["H", "2i", 0.0473, 0.7308, 0.5749], ["H", "2i", 0.1787, 0.7537, 0.2021], ["H", "2i", 0.1635, 0.5589, 0.551], ["H", "2i", 0.2125, 0.5561, 0.8016], ["H", "2i", 0.2883, 0.4907, 0.1004], ["H", "2i", 0.2805, 0.4408, 0.3532], ["H", "2i", 0.3065, 0.1696, 0.2813], ["H", "2i", 0.3465, 0.9286, 0.988], ["H", "2i", 0.3391, 0.7123, 0.4878], ["H", "2i", 0.3863, 0.7076, 0.7399], ["H", "2i", 0.4731, 0.585, 0.3272], ["H", "2i", 0.4852, 0.6194, 0.0774], ["O", "2i", 0.2395, 0.3595, 0.0289], ["O", "2i", 0.2628, 0.196, 0.6066], ["O", "2i", 0.4305, 0.1553, 0.8083], ["N", "2i", 0.2917, 0.1215, 0.7323], ["N", "2i", 0.3385, 0.5715, 0.1419]], "relaxed_in": "r²SCAN+rVV10", "starting_structure": "a measured one from the Crystallography Open Database"}, "ground_state": {"method": "r²SCAN+rVV10", "program": "dft", "energy_above_hull_meV_per_atom": 255, "magnetic_order": "none"}, "notes_on_the_results": {"notes": ["Every transition is moved up by 0.69 eV, which makes the least direct gap 2.88 eV, as in HSE06. That is also its band gap.", "The transition across r²SCAN+rVV10's least direct gap, at the zone-boundary point k = (0.5, 0.5, 0.5), is forbidden or nearly so: its Kane energy 2|p|²/m is under 0.01 eV. The first transition at that point whose mean Kane energy is 1 eV or more lies 0.13 eV higher.", "Some polarisation reaches 1 per μm at 2.89 eV, and each has done so by 3.94 eV. But they don't all reach it at once until 4.38 eV.", "Up to 10 eV, the mean ε₂, smoothed by 0.1 eV, has peaks of 8.8 at 3.2 eV, 2.6 at 5.4 eV, 2.2 at 6.1 eV and 2.0 at 7.2 eV.", "The mean indices, the absorption, its onsets and the efficiency are from n and k averaged over the three principal polarisations, whose permittivities are the eigenvalues of the complex tensor. The electronic permittivity is the mean of those eigenvalues in the static limit, and so needn't be the mean index squared.", "Sunlight (AM1.5G) offers 2.5 mA/cm² above the band gap of 2.88 eV, of which a film 500 nm thick on a mirror, with no reflection at its front, absorbs 2.2. With only the radiative loss of a perfect absorber with that gap, a film's efficiency would be 5.2%.", "At photon energies where a polarisation has a negative ε₁ and an ε₂ under 0.05, it reflects light and hardly absorbs it, so its k counts as zero in the absorption, the onsets and the efficiency. That holds for a uniform film, and for these smeared lines, which have no far tails. Lines with tails could absorb much of that light, and so could a film of very fine grains, unless all three ε₁ are negative. Counting that k would raise the efficiency from 5.2 to 5.6%."]}, "run_times": {"this_property": ["HSE06 single point with band energies (58 atoms, 24 k-points, bands at 4 k-points): 59 s on 32 vCPUs (Intel Xeon).", "r²SCAN+rVV10 single point with independent-particle optics (58 atoms, 36 k-points, 18-point k-mesh for the optics, 209 bands, k·p interpolation between the k-points): 33 s on 16 vCPUs (AMD EPYC).", "r²SCAN+rVV10 single point with independent-particle optics (58 atoms, 36 k-points, 1 k-point for the optics, 73 empty bands): 28 s on 16 vCPUs (AMD EPYC).", "Together these used 48 vCPU-minutes."]}}